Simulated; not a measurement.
{"formula": "Li7TaO6", "space_group": "R3", "property": "vacancy", "of": {"defect": "Ta vacancy", "charge": 0}, "method": {"name": "r²SCAN supercell, relaxed in a fixed cell", "program": "dft", "known_error": "In 25 pure metals the vacancy's energy was 0.3 eV from the measured one on average and up to 1.1 eV off, and five vacancies other than O's in compounds with a gap were 0.2 to 1.1 eV too low; no alloy or metallic compound was checked, and of magnetic compounds only two oxides, whose O vacancies were 0.3 and 0.9 eV too high."}, "notes": ["Those differ slightly, which adds to the error of any difference between the runs, and can by itself fail a check.", "Only the neutral defect was calculated, though in a crystal with a gap a charged one may cost less.", "The values leave out spin–orbit coupling.", "The remaining notes are on the crystal's structure and ground state.", "In a wide-gap oxide of Ti, V, Nb, Ta, Mo or W, the gap in r²SCAN is typically 0 to 15% below the measured edge of absorption, by our tests."], "values": {"formation_energy_with_its_atom_put_in_its_element_eV": null, "element_as": null, "change_of_net_moment_muB": null}, "structure": {"cell": {"a": 5.516, "c": 14.574}, "sites": [["Li", "3a", 0, 0, 0], ["Li", "9b", 0.0059, 0.3893, 0.4619], ["Li", "9b", 0.0163, 0.7291, 0.564], ["Ta", "3a", 0, 0, 0.3475], ["O", "9b", 0.0487, 0.6766, 0.0949], ["O", "9b", 0.0555, 0.3539, 0.932]], "relaxed_in": "r²SCAN", "starting_structure": "a calculated one from the Materials Project"}, "ground_state": {"method": "r²SCAN", "program": "dft", "energy_above_hull_meV_per_atom": 35, "magnetic_order": "none"}, "notes_on_the_results": {"notes": ["Its energy isn't settled. Of the 63 atoms over 5.0 Å away, it moves 1 by more than the 0.5 Å that is allowed. The largest such move is Li's 2.29 Å, so the supercell may be too small for it, or the crystal unstable. In a supercell of 112 atoms that repeats every 11.0 Å, the calculation gave 14.40 eV for the vacancy, against bcc Ta (space group Im-3m). The vacancy is set against the supercell relaxed without it, which lies 0.02 eV above the undistorted crystal. The cell's net moment changed by 1.00 μB. A lone vacancy's energy in this crystal may be very different, so nothing here counts as a value. A learned potential (PET-OMat) gave DFT its first guess. Six further starting structures for DFT had a new bond or two between the vacancy's anions. Those gave no clearly lower form."]}, "run_times": {"this_property": ["The learned potential PET-OMat, relaxations of a supercell with a vacancy (111 atoms, 1 defect position): 4.0 min on 16 vCPUs (AMD EPYC).", "r²SCAN relaxation in a fixed cell, 17 runs (9 k-points): from 44 s (111 atoms, 9 steps) to 6.1 min (111 atoms, spin-polarised, 23 steps) on 16 vCPUs, summing to 44 min.", "r²SCAN single point, 20 runs: from 42 s to 2.0 min (both of those: 111 atoms, 9 k-points, spin-polarised) on 16 vCPUs (AMD EPYC), summing to 24 min.", "r²SCAN single point, 2 runs (14 atoms): 7 s (72 k-points) and 8 s (128 k-points) on 4 vCPUs (AMD EPYC).", "r²SCAN single point (111 atoms, 9 k-points, spin-polarised): 1.8 min on 16 vCPUs (AMD EPYC).", "Together these used 20 vCPU-hours.", "Its runs, timed or not, include those on the perfect crystal, but not any shared ones behind its element's energy."]}}